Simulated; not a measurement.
{"formula": "Sc4CNS2", "space_group": "P2/m", "property": "electric field gradients and quadrupole couplings", "method": {"name": "r²SCAN", "program": "dft", "known_error": "In our tests on 74 crystals, 83 quadrupole couplings of various elements lay typically 10% from the measured ones, and within 25% four times in five, though small ones can be far off."}, "notes": ["The gradients are for atoms at rest. Vzz is the tensor's principal value of largest size. A coupling is the size of eQVzz/h, for the isotope's tabulated quadrupole moment Q (Stone, IAEA, INDC(NDS)-0833, 2021). A site's number counts its element's sites in the structure's order."], "caution": "Some of these results are doubtful; see the notes after them.", "structure": {"cell": {"a": 5.903, "b": 3.414, "c": 6.171, "beta": 108.62}, "sites": [["Sc", "2m", 0.2632, 0, 0.7945], ["Sc", "2n", 0.2355, 0.5, 0.2081], ["C", "1a", 0, 0, 0], ["N", "1e", 0.5, 0.5, 0], ["S", "1f", 0, 0.5, 0.5], ["S", "1g", 0.5, 0, 0.5]], "relaxed_in": "r²SCAN", "starting_structure": "a calculated one from the Alexandria database"}, "values": {"sites": {"Sc1": {"Vzz_1e21_V_per_m2": -1.73, "asymmetry": 0.24, "Vzz_axis": "towards a neighbouring C", "isotope": "45Sc", "quadrupole_coupling_size_MHz": 9.21, "highest_NQR_line_MHz": 1.96}, "Sc2": {"Vzz_1e21_V_per_m2": 1.61, "asymmetry": 0.37, "Vzz_axis": "towards a neighbouring N", "isotope": "45Sc", "quadrupole_coupling_size_MHz": 8.57, "highest_NQR_line_MHz": 1.81}, "C": {"Vzz_1e21_V_per_m2": 0.2, "asymmetry": 0.33}, "N": {"Vzz_1e21_V_per_m2": -0.27, "asymmetry": 0.62, "isotope": "14N", "quadrupole_coupling_size_MHz": 0.132, "highest_NQR_line_MHz": 0.119}, "S1": {"Vzz_1e21_V_per_m2": 1.99, "asymmetry": 0.16, "isotope": "33S", "quadrupole_coupling_size_MHz": 3.34, "highest_NQR_line_MHz": 1.68}, "S2": {"Vzz_1e21_V_per_m2": 2.21, "asymmetry": 0.02, "isotope": "33S", "quadrupole_coupling_size_MHz": 3.71, "highest_NQR_line_MHz": 1.86}}}, "ground_state": {"method": "r²SCAN", "program": "dft", "energy_above_hull_meV_per_atom": 24, "magnetic_order": "none"}, "notes_on_the_results": {"notes": ["At C, N, S1 and S2, a coarser mesh of k-points may change the gradient by up to a quarter, or by 0.04 × 10²¹ V/m² where it is small."]}, "run_times": {"this_property": ["r²SCAN single point with electric field gradients, 2 runs (8 atoms): 15 s (1,584 k-points) and 23 s (3,380 k-points) on 16 vCPUs (AMD EPYC)."]}}